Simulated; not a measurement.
{"formula": "Ba8Pt3Ag2", "space_group": "C2/m", "property": "plasma frequency and Fermi velocity", "method": {"name": "r²SCAN", "program": "The DFT code and BoltzTraP2 26.3.1", "known_error": "In our tests on 28 metals, its plasma frequencies missed the measured ones by 13% in the median and were mostly too high, most of all in the magnets Fe and FeSn, at 1.7 and 2.6 times the measured."}, "notes": ["BoltzTraP2 interpolated the bands from 768 irreducible k-points. The sums over the Fermi surface are at 300 K, without spin–orbit coupling. The plasma frequency is Drude's, unscreened. All electrons are taken to have one mean free path λ, which isn't calculated. Correlations that make electrons heavier are left out."], "values": {"plasma_frequency_eV": 1.72, "rms_fermi_velocity_1e5_m_per_s": 3.04, "resistivity_times_mean_free_path_1e-16_ohm_m2": 53.8, "lowest_plasma_frequency_eV": 1.59, "highest_plasma_frequency_eV": 1.81, "resistivity_times_mean_free_path_along_best_axis_1e-16_ohm_m2": 50.2, "resistivity_times_mean_free_path_along_worst_axis_1e-16_ohm_m2": 60.8}, "structure": {"cell": {"a": 15.328, "b": 9.285, "c": 7.952, "beta": 90.19}, "sites": [["Ba", "4i", 0.1099, 0, 0.3305], ["Ba", "4i", 0.3856, 0, 0.6478], ["Ba", "8j", 0.1155, 0.239, 0.829], ["Pt", "2a", 0, 0, 0], ["Pt", "4h", 0, 0.2529, 0.5], ["Ag", "4i", 0.2567, 0, 0.0001]], "relaxed_in": "r²SCAN", "starting_structure": "a calculated one from the Alexandria database"}, "ground_state": {"method": "r²SCAN", "program": "dft", "energy_above_hull_meV_per_atom": 44, "magnetic_order": "none"}, "notes_on_the_results": {"notes": ["The plasma frequency is 1.81 eV at 6° from c, 1.76 along b and 1.59 at 6° from the normal to the bc plane, with a root mean square of 1.72. On their own k-mesh, these sums have 0.53 states per eV and atom at the Fermi level.", "The resistivity times λ is 50.2 × 10⁻¹⁶ Ω m² along b, 51.6 at 8° from c and 60.8 at 8° from the normal to the bc plane, with a harmonic mean of 53.8."]}, "run_times": {"this_property": ["r²SCAN single point with band energies, 7 runs (13 atoms, 96 k-points): from 15 s (bands at 39 k-points) to 41 s (bands at 271 k-points) on 16 vCPUs, summing to 3.3 min.", "BoltzTraP2, band interpolation and Boltzmann transport, 4 runs (13 atoms, 7 bands): from 3 s (39 irreducible k-points) to 5 s (768 irreducible k-points) on 4 vCPUs, summing to 16 s.", "Together these used 54 vCPU-minutes."]}}